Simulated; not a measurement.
{"formula": "Au2ZrSn", "space_group": "I4/mmm", "property": "relaxed structure and formation energy", "method": {"name": "r²SCAN", "program": "dft", "known_error": "On alloys and other crystals with few anions or none in our tests, it missed measured formation enthalpies by 0.05 eV per atom and volumes by 1.5% on average. Its competing phases and elements may have used any of our builds. Put on one zero, their energies agreed within 0.13 meV per atom in nine of ten, but about one magnetic run in fifty ended in another state."}, "notes": ["The values with spin–orbit coupling rest on a further run, with no atom moved. All the others leave it out.", "The hull is built from a list of measured and predicted phases of these elements, in the same method. Most of those were relaxed by a learned potential and then loosely by DFT, which in a few left the potential's cell as it was.", "In our tests the cohesive energies of 22 transition metals missed by 0.4 eV per atom on average, and a compound carries its elements' errors in proportion.", "The states at the Fermi level are averaged over about 0.1 eV.", "Our list of phases has no other structure of this formula, so none was compared.", "r²SCAN puts grey tin, the reference for Sn, about 0.1 eV per atom too far below white tin, the metal (against the real difference in Mehl et al., arXiv:2010.07168). So a metal's formation energy can be about 0.1 eV too high for each Sn atom, as our fit to measured intermetallics also finds, with a wide scatter. That changes its energy above the hull only where elemental Sn is a competing phase."], "values": {"formation_energy_eV_per_atom": -0.408, "energy_above_hull_meV_per_atom": 97, "cohesive_energy_eV_per_atom": 4.36, "band_gap_eV": 0.0, "states_at_fermi_level_per_eV_per_atom": 0.41, "unenhanced_sommerfeld_coefficient_mJ_per_K2_per_mol_of_atoms": 0.97, "density_g_per_cm3": 12.67, "volume_Å3_per_atom": 19.79, "magnetic_order": "none", "formation_energy_with_spin_orbit_eV_per_atom": -0.416, "band_gap_with_spin_orbit_eV": 0.0, "states_at_fermi_level_with_spin_orbit_per_eV_per_atom": 0.41, "dimensions_of_bonding": 3, "is_polar": false, "nearest_neighbours_Å": {"Au–Sn": 3.04, "Au–Zr": 3.04}, "neighbours": {"Au": "4 Zr at 3.04 Å, 4 Sn at 3.04 Å and 4 Au at 3.04 Å [cuboctahedron]", "Zr": "8 Au at 3.04 Å and 4 Sn at 3.04 Å [cuboctahedron]", "Sn": "8 Au at 3.04 Å and 4 Zr at 3.04 Å [cuboctahedron]"}, "lowest_mixture_of_other_formulas": [{"formula": "Zr3Au4Sn4", "space_group": "I-42m", "share_of_atoms": 0.598, "formation_energy_eV_per_atom": -0.515, "structure_is_from": "OQMD"}, {"formula": "ZrAu3", "space_group": "Pmmn", "share_of_atoms": 0.348, "formation_energy_eV_per_atom": -0.548, "structure_is_from": "the Materials Project"}, {"formula": "Au2Sn3", "space_group": "Pnma", "share_of_atoms": 0.054, "formation_energy_eV_per_atom": -0.115, "structure_is_from": "our own calculations"}], "energy_above_that_mixture_meV_per_atom": 97}, "structure": {"cell": {"a": 4.296, "c": 8.577}, "sites": [["Au", "4d", 0, 0.5, 0.25], ["Zr", "2a", 0, 0, 0], ["Sn", "2b", 0, 0, 0.5]], "relaxed_in": "r²SCAN", "before_relaxation": {"source": "a calculated one from the Alexandria database", "space_group": "I4/mmm", "cell": {"a": 4.364, "c": 8.509}, "sites": [["Au", "4d", 0, 0.5, 0.25], ["Zr", "2a", 0, 0, 0], ["Sn", "2b", 0, 0, 0.5]]}}, "notes_on_the_results": {"notes": ["DFT reaches this structure both by itself and after a learned potential has taken the relaxation's first steps. No distortion of lower symmetry was looked for, except any that an order of spins or orbitals brings, so the crystal may be unstable against one.", "The formation energy is relative to fcc Au, ω-Zr (lower in r²SCAN than its usual form) and grey Sn.", "No lower state came from starting with parallel or opposed spins."]}, "run_times": {"relaxation_and_ground_state": ["The learned potential PET-MAD, first guess at the structure, which DFT may not use (4 atoms): 11 s on 4 vCPUs (AMD EPYC).", "r²SCAN single point, 11 runs: from 6 s (4 atoms, 128 k-points, spin-polarised) to 15 s (8 atoms, 216 k-points, spin-polarised, light settings) on 4 vCPUs (Intel Xeon), summing to 97 s.", "r²SCAN single point (8 atoms, 256 k-points, spin-polarised, light settings): 5 s on 16 vCPUs (AMD EPYC).", "r²SCAN relaxation, 3 runs (4 atoms): from 8 s (200 k-points, 5 steps) to 19 s (432 k-points, 4 steps) on 4 vCPUs (Intel Xeon), summing to 40 s.", "r²SCAN relaxation (4 atoms, 3,200 k-points, 5 steps): 10 s on 16 vCPUs (Intel Xeon).", "r²SCAN single point with band energies (4 atoms, 600 k-points, bands at 307 k-points): 19 s on 4 vCPUs (Intel Xeon).", "r²SCAN single point with density of states (4 atoms, 2,025 k-points): 16 s on 4 vCPUs (Intel Xeon).", "r²SCAN+SOC single point with density of states (4 atoms, 2,025 k-points): 21 s on 16 vCPUs (Intel Xeon).", "Together these used 22 vCPU-minutes."]}}